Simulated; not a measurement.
{"formula": "RhPd12Cu3", "space_group": "P4/mmm", "property": "plasma frequency and Fermi velocity", "method": {"name": "r²SCAN", "program": "The DFT code and BoltzTraP2 26.3.1", "known_error": "In our tests on 28 metals, its plasma frequencies missed the measured ones by 13% in the median and were mostly too high, most of all in the magnets Fe and FeSn, at 1.7 and 2.6 times the measured."}, "notes": ["BoltzTraP2 interpolated the bands from 11025 irreducible k-points. The sums over the Fermi surface are at 300 K, without spin–orbit coupling. The plasma frequency is Drude's, unscreened. All electrons are taken to have one mean free path λ, which isn't calculated. Correlations that make electrons heavier are left out.", "These are the figures of the magnetic order that is given, and can change much with that order.", "The remaining notes are on the crystal's structure and ground state.", "r²SCAN can give a metal moments that are too large, or that the real one lacks, and can choose the wrong order."], "caution": "The crystal's structure or ground state is in some doubt; see the notes after the results.", "structure": {"cell": {"a": 3.857, "c": 15.38}, "sites": [["Rh", "1a", 0, 0, 0], ["Pd", "1c", 0.5, 0.5, 0], ["Pd", "1d", 0.5, 0.5, 0.5], ["Pd", "2h", 0.5, 0.5, 0.2522], ["Pd", "4i", 0, 0.5, 0.1278], ["Pd", "4i", 0, 0.5, 0.3762], ["Cu", "1b", 0, 0, 0.5], ["Cu", "2g", 0, 0, 0.2527]], "relaxed_in": "r²SCAN", "starting_structure": "a calculated one from the Alexandria database"}, "values": {"plasma_frequency_eV": 4.83, "rms_fermi_velocity_1e5_m_per_s": 3.54, "resistivity_times_mean_free_path_1e-16_ohm_m2": 9.56, "lowest_plasma_frequency_eV": 4.23, "highest_plasma_frequency_eV": 5.1, "resistivity_times_mean_free_path_along_best_axis_1e-16_ohm_m2": 8.54, "resistivity_times_mean_free_path_along_worst_axis_1e-16_ohm_m2": 12.5, "spin_polarisation_of_current_percent": 33}, "ground_state": {"method": "r²SCAN", "program": "dft", "energy_above_hull_meV_per_atom": 21, "magnetic_order": "ferromagnetic", "kind_of_order_is_decided_in_this_method": false}, "notes_on_the_results": {"notes": ["The plasma frequency is 5.10 eV in the ab plane and 4.23 along c, with a root mean square of 4.83.", "The resistivity times λ is 8.54 × 10⁻¹⁶ Ω m² in the ab plane and 12.5 along c, with a harmonic mean of 9.56.", "The mean plasma frequency is 3.94 eV for the majority spin and 2.79 eV for the minority spin, which add in squares. In these sums the two spins have 0.36 and 0.66 states per eV and atom, with root-mean-square velocities of 4.87 and 2.55 × 10⁵ m/s. With one relaxation time, the current's spin polarisation is 33%, in favour of the majority spin.", "The remaining notes are on the crystal's structure and ground state.", "The magnetic order is undecided, since the lowest states are too close to rank with confidence.", "The ground state leaves out spin–orbit coupling, which is strong on Rh, and can change or remove the moments, and with them the order and any gap."]}, "run_times": {"this_property": ["r²SCAN single point with band energies, 85 runs (16 atoms, 1,152 k-points, spin-polarised): from 50 s (bands at 98 k-points) to 3.7 min (bands at 220 k-points) on 16 vCPUs, summing to 2.9 h.", "BoltzTraP2, band interpolation and Boltzmann transport, 5 runs (16 atoms): from 16 s (29 bands, 45 irreducible k-points) to 45 s (31 bands, 1,539 irreducible k-points) on 4 vCPUs (Intel Xeon), summing to 2.2 min.", "BoltzTraP2, band interpolation and Boltzmann transport, 2 runs (16 atoms, 31 bands): 3.2 min (4,075 irreducible k-points) and 11 min (11,025 irreducible k-points) on 32 vCPUs.", "Together these used 55 vCPU-hours."]}}